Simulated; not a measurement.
{"formula": "TiCr2", "space_group": "P6_3/mmc", "property": "optical response and colour of a metal", "method": {"name": "r²SCAN", "program": "dft", "known_error": "In our tests on 21 metals, its reflectance near 633 nm missed the measured one by 4 percentage points in the median, but by 19 to 28 in copper, TiN and AuAl₂, and in an earlier test by 38 in VN."}, "notes": ["The spectrum is that of independent particles, without local fields or spin–orbit coupling. The free electrons' damping isn't calculated, but taken as 0.1 eV. The transitions between bands are smeared by 0.1 eV, and their lifetimes, which would smooth peaks and dips, are left out.", "A reflectance is a flat surface's at normal incidence, and the colour is that of its mirror reflection in daylight. They and ε are means over polarisations. The film is free-standing and has that mean ε, and the sunlight is AM1.5G. The sphere is far smaller than the wavelength, and a value for a range is a mean over photon energy.", "The lowest plasmon is taken as the first energy at which ε₁ rises through zero with an ε₂ under 2, or under 5 if that zero is sharp. The strongest peak of energy loss can lie far higher. Over 8 eV ε₁ often grazes zero, so the plasmon can be many eV wide, and another zero could have counted. Its energy hasn't been tested against measurement.", "The remaining notes are on the crystal's structure and ground state.", "A real form can lie above another if it is made at high pressure or temperature. DFT can also misrank two forms, as r²SCAN puts rutile above anatase, and hcp Co above bcc.", "r²SCAN puts the magnetic metals Cr, Fe and Co too low in energy beside many of their compounds, so one that has been made can seem unstable, most of all where that element is among its competing phases."], "caution": "The crystal's structure or ground state is in some doubt; see the notes after the results.", "values": {"unscreened_plasma_energy_of_free_electrons_eV": 3.66, "least_unscreened_plasma_energy_over_polarisations_eV": 3.46, "polarisation_of_plasmon_and_onset": "none, as they are those of the mean ε", "lowest_plasmon_eV": 10.12, "interband_onset_eV": null, "reflectance_percent": {"450 nm": 59, "550 nm": 61, "633 nm": 62, "650 nm": 63}, "permittivity_at_633_nm": {"ε1": -0.08, "ε2": 34}, "interband_ε2": {"0.5 eV": 39, "0.75 eV": 65, "1 eV": 58, "1.25 eV": 50, "1.5 eV": 50, "2 eV": 34, "3 eV": 24, "5 eV": 8.6}, "plasmonic_quality_−ε1/ε2_at_633_nm": 0.0, "colour_CIELAB": {"L*": 82, "a*": 0, "b*": 1, "C*": 1}, "sunlight_absorbed_by_an_opaque_piece_percent": 36, "daylight_through_a_10_nm_film_percent": 13, "width_of_hyperbolic_range_eV": 0.0, "absorption_of_a_small_sphere_in_water_um2_per_um3": {"400 to 700 nm": 9.1, "700 to 1350 nm": 2.7}, "mean_interband_ε2_from_800_to_2500_nm": 56}, "structure": {"cell": {"a": 4.856, "c": 7.784}, "sites": [["Ti", "4f", "1/3", "2/3", 0.0604], ["Cr", "2a", 0, 0, 0], ["Cr", "6h", 0.8301, 0.6602, 0.25]], "relaxed_in": "r²SCAN", "starting_structure": "a measured one from the Crystallography Open Database"}, "ground_state": {"method": "r²SCAN", "program": "dft", "energy_above_hull_meV_per_atom": 103, "magnetic_order": "none"}, "notes_on_the_results": {"notes": ["The free electrons' plasma energy is 3.66 eV (3.8 across c and 3.5 along c). The mean ε₁ first rises through zero at 0.39 eV, but with an ε₂ of 44 that is too damped to count as a plasmon. The lowest zero that is sharp, or has little loss, is the plasmon at 10.12 eV.", "Up to 8 eV, the mean ε₂ of the transitions between bands has a local peak of 65 at 0.8 eV. It is already over 1 at 0.3 eV, the lowest energy that is looked at, so no onset is given. A clear window, in which it stays under 1 just above the plasmon, is looked for only where the plasmon lies under 5 eV.", "At 633 nm, by axis, ε is −1.2 + 34i across c and 2.2 + 35i along c.", "The absorption of a small sphere of it in water has no strong, clear peak between 0.5 and 5 eV, but rises to 42 μm² per μm³ by 5 eV. The sphere's plasmon needs ε₁ near −3.5 and a small ε₂.", "From 1.84 eV to 2.15 eV, ε₁ is negative for one polarisation and positive for another, and that is the widest of several such stretches. But to count as hyperbolic it has to be larger in size than ε₂ in both, and no such range is 0.05 eV wide. Within that stretch it comes nearest at 1.90 eV, where ε is −1.4 + 36i across c and 1.4 + 35i along c.", "The remaining notes are on the crystal's structure and ground state.", "Its volume ends 6% smaller than in the measured structure from which it began, which is beyond the usual error.", "Another structure of this formula, one from the Materials Project in space group Fd-3m, lies 21 meV per atom below the crystal."]}, "run_times": {"this_property": ["r²SCAN single point with independent-particle optics (12 atoms, 486 k-points, 111 empty bands): 38 min on 4 vCPUs (AMD EPYC)."]}}